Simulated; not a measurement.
{"formula": "SrAg6Ge2", "space_group": "P4/mmm", "property": "Bader charges", "method": {"name": "r²SCAN, with Bader's analysis of the density", "program": "our DFT code", "known_error": "In our tests on over 100 crystals, our DFT code's and VASP's mean charges of an element differed by 0.01 e in the median, and by about 0.3 e at most, in perchlorates, where our DFT code's match a calculation with all the electrons."}, "notes": ["Sites are numbered by element in the order of the structure's list, and are given only where an element's atoms differ by 0.05 e or more.", "A Bader charge is not an oxidation state: in a salt it's usually smaller, and in an alloy it also counts how the atoms share the space.", "Our own script averages the atoms' charges, and gives any maximum of the density on a bond between two like atoms of a non-metal or metalloid to those atoms.", "Electrons between the atoms, as in an electride, count as an atom's unless the density has a maximum there."], "structure": {"cell": {"a": 4.468, "c": 8.897}, "sites": [["Sr", "1a", 0, 0, 0], ["Ag", "1b", 0, 0, 0.5], ["Ag", "1d", 0.5, 0.5, 0.5], ["Ag", "4i", 0, 0.5, 0.2989], ["Ge", "2h", 0.5, 0.5, 0.14]], "relaxed_in": "r²SCAN", "starting_structure": "a calculated one from the Alexandria database"}, "values": {"mean_charges_e": {"Sr": 1.42, "Ag": -0.1, "Ge": -0.41}, "charges_of_unlike_sites_e": {"Ag1": -0.03, "Ag2": -0.01, "Ag3": -0.14}, "mean_basin_volumes_Å3": {"Sr": 19.1, "Ag": 19.1, "Ge": 22.0}}, "ground_state": {"method": "r²SCAN", "program": "our DFT code", "energy_above_hull_meV_per_atom": 29, "magnetic_order": "none"}, "run_times": {"this_property": ["Our DFT code, r²SCAN single point with Bader charges (9 atoms, 486 k-points): 23 s on 4 vCPUs (AMD EPYC)."]}}